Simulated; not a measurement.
{"formula": "NaRuMo2O8", "space_group": "C2/m", "property": "orbital make-up of the electronic states", "method": {"name": "r²SCAN+U (U = 2.7 eV on Mo), with Löwdin's projections of the states", "program": "our DFT code", "known_error": "In our tests on eleven compounds of Cr to Ni, VASP's U, which acts on other orbitals than our DFT code's, gave the d states 1 to 9 points more of the valence edge, in one made the lowest empty state another band's, and moved the d states' centre up by up to 0.4 eV and the anion's p down by up to 0.6 in the five where those were compared, while another choice of orbitals often changes a share by 10 to 60% of itself."}, "notes": ["Our DFT code projects the states on free atoms' orbitals, made orthogonal by Löwdin's method, and our own script averages over energy, so counts and shares are approximate.", "A shell's centre is the mean energy of the middle 80% of its filled states, over all its element's atoms, and its marks are the means around their 10% and 90% points. Its count includes its share of the bonds, so a formally empty shell has one too.", "What a shell has below the lowest energy that is counted, as in the 2s bands of N, O and F, is left out, so its count can be short.", "Energies are from the valence-band top, and states are counted down to −12 eV. A shell may have gaps between its marks, so its centre is a mean and needn't be a level. Weight in a distant band can pull a mark far out, and the centre too.", "The U lowers the filled states of the shell that it acts on and raises the empty ones, so these figures depend on its size.", "The shares of the highest filled and the lowest empty state are means over any states that are degenerate with them. Those within 0.3 eV can differ, since a flatter band nearby can outweigh that state.", "The rest of the states lies in shells that aren't named, such as most elements' outer s, or in no orbital, as between the atoms. Most metals' empty p shells aren't projected on, so their neighbours' counts and shares take in part of that weight.", "The remaining notes are on the crystal's structure and ground state.", "r²SCAN+U can choose the wrong magnetic order, or give one to a crystal that really has none."], "caution": "The crystal's structure or ground state is in some doubt; see the notes after the results.", "values": {"filled_shells": {"Ru 4d": {"electrons_per_atom": 6.1, "centre_eV": -2.79, "lower_mark_eV": -7.1, "upper_mark_eV": -0.2}, "Mo 4d": {"electrons_per_atom": 3.4, "centre_eV": -5.87, "lower_mark_eV": -7.2, "upper_mark_eV": -3.3}, "O 2p": {"electrons_per_atom": 4.8, "centre_eV": -4.54, "lower_mark_eV": -6.8, "upper_mark_eV": -2.9}}, "shares_within_0.3_eV_of_the_valence_band_top_percent": {"Ru 4d": 69, "O 2p": 21, "Mo 4d": 8, "the rest": 3}, "shares_within_0.3_eV_of_the_conduction_band_bottom_percent": {"Ru 4d": 69, "O 2p": 20, "Mo 4d": 9, "the rest": 2}, "shares_of_the_highest_filled_state_percent": {"Ru 4d": 67, "O 2p": 25, "Mo 4d": 5, "the rest": 2}, "shares_of_the_lowest_empty_state_percent": {"Ru 4d": 69, "O 2p": 18, "Mo 4d": 10, "the rest": 4}, "other_spins_edge_below_the_valence_band_top_eV": 0.36, "other_spins_edge_above_the_conduction_band_bottom_eV": 0.82, "top_and_bottom_have_opposite_spins": false}, "structure": {"cell": {"a": 9.001, "b": 5.767, "c": 6.752, "beta": 91.94}, "sites": [["Na", "2a", 0, 0, 0], ["Ru", "2c", 0, 0, 0.5], ["Mo", "4i", 0.3524, 0, 0.2667], ["O", "4i", 0.2184, 0, 0.4499], ["O", "4i", 0.267, 0, 0.0362], ["O", "8j", 0.0302, 0.2433, 0.7099]], "relaxed_in": "r²SCAN+U (U = 2.7 eV on Mo)", "starting_structure": "a calculated one from the Open Quantum Materials Database"}, "ground_state": {"method": "r²SCAN+U", "program": "our DFT code", "energy_above_hull_meV_per_atom": 59, "magnetic_order": "ferromagnetic", "kind_of_order_is_decided_in_this_method": false}, "notes_on_the_results": {"notes": ["The remaining notes are on the crystal's structure and ground state.", "The crystal's relaxation moved far from the starting structure.", "The crystal's relaxation began in space group P-3m1 with 12 atoms in the primitive cell, and didn't keep that symmetry.", "The magnetic order is undecided, since the lowest states are too close to rank with confidence.", "The crystal has moments on Ru, which has no U, and in our tests on such compounds the gap in r²SCAN+U was typically a third of HSE06's.", "The ground state leaves out spin–orbit coupling, which is strong on Ru, and can change or remove the moments, and with them the order and any gap."]}, "run_times": {"this_property": ["Our DFT code, r²SCAN+U single point with density of states (12 atoms, 180 k-points, 1,296-point k-mesh for the density of states, spin-polarised): 78 s on 16 vCPUs (Intel Xeon)."]}}